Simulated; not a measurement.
{"formula": "NaBa3RuO6", "space_group": "R-3c", "property": "refractive index and optical absorption", "method": {"name": "r²SCAN by independent particles, moved to HSE06's gap, without excitons, local fields, phonons or spin–orbit coupling", "program": "dft", "known_error": "We have no test on magnets, and in our tests on 54 other crystals with direct gaps over 1.2 eV, it missed the refractive index measured below the gap by 3% on average."}, "notes": ["In a magnet one shift for all transitions is crude, and those within an ion's own shell, which colour many such crystals, are missing.", "The onsets share the error of HSE06's gap. In our one test on a magnet of a 4d or 5d metal HSE06's gap was about 2 eV wider than the measured one, and in 44 magnetic insulators of 3d metals it missed by 0.7 eV on average.", "Coordinates of k are in the reciprocal axes of the conventional cell.", "The remaining notes are on the crystal's structure and ground state.", "r²SCAN can choose the wrong magnetic order, or give one to a crystal that really has none."], "caution": "The crystal's structure or ground state is in some doubt; see the notes after the results.", "values": {"refractive_index_at_long_wavelengths": 2.12, "electronic_permittivity": 4.51, "refractive_index_at_589_nm": 2.23, "refractive_index_at_589_nm_by_polarisation": {"across c": 2.23, "along c": 2.24}, "birefringence_at_long_wavelengths": 0.004, "birefringence_at_589_nm": 0.012, "abbe_number": 10, "onset_of_direct_absorption_at_1_per_μm_eV": 2.95, "onset_above_band_gap_eV": 0.02, "onset_of_direct_absorption_at_10_per_μm_eV": 3.0, "direct_absorption_at_589_nm_per_μm": 0, "efficiency_of_an_ideal_solar_cell_0.5_μm_thick_by_direct_absorption_percent": 3.8}, "structure": {"cell": {"a": 10.145, "c": 11.867}, "sites": [["Na", "6a", 0, 0, 0.25], ["Ba", "18e", 0.3565, 0, 0.25], ["Ru", "6b", 0, 0, 0], ["O", "36f", 0.0173, 0.1664, 0.4017]], "relaxed_in": "r²SCAN", "starting_structure": "a measured one from the Crystallography Open Database"}, "ground_state": {"method": "r²SCAN", "program": "dft", "energy_above_hull_meV_per_atom": 0, "magnetic_order": "antiferromagnetic"}, "notes_on_the_results": {"notes": ["Every transition is moved up by 1.28 eV, which makes the least direct gap 2.95 eV, as in HSE06. That is also its band gap, to within 0.02 eV.", "The transition across r²SCAN's least direct gap, at the zone-boundary point k = (0.5, 0, 0.5), is weak: its Kane energy 2|p|²/m is 0.06 eV, as a mean over polarisations (0.08 across c and 0.00 along c). No transition at that point up to 3.0 eV higher has a mean Kane energy of 1 eV. But absorption is strong just above that gap, so the transition across the least direct gap doesn't describe the edge.", "The polarisations' onsets lie close together: their spread, from where one reaches 1 per μm to where all do, is 0.03 eV.", "Up to 10 eV, the mean ε₂, smoothed, has 5 peaks, of which the lowest in energy and the most prominent are 2.3 at 3.1 eV, 5.0 at 4.5 eV, 4.4 at 6.6 eV and 5.9 at 7.8 eV.", "Sunlight (AM1.5G) offers 2.3 mA/cm² above the band gap of 2.93 eV, of which a film 500 nm thick on a mirror, with no reflection at its front, absorbs 1.6. With only the radiative loss of a perfect absorber with that gap, a film's efficiency would be 3.8%.", "The remaining notes are on the crystal's structure and ground state.", "Without a U, the gap in r²SCAN of a compound with moments on an open d shell can be several times too narrow.", "The ground state leaves out spin–orbit coupling, which is strong on Ru, and can change or remove the moments, and with them the order and any gap."]}, "run_times": {"this_property": ["HSE06 single point with band energies (22 atoms, 3×3×3 k-mesh, bands at 5 k-points, spin-polarised): 67 s on 16 vCPUs (AMD EPYC).", "r²SCAN single point with independent-particle optics, 2 runs (22 atoms, 112 k-points, spin-polarised): 33 s (1 k-point for the optics, 73 empty bands) and 9.9 min (113 empty bands) on 16 vCPUs (AMD EPYC).", "Together these used 3.1 vCPU-hours."]}}